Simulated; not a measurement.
{"formula": "Cu2TiAl", "space_group": "P6_3/mmc", "property": "Bader charges", "method": {"name": "r²SCAN, with Bader's analysis of the density", "program": "our DFT code", "known_error": "In our tests on over 100 crystals, our DFT code's and VASP's mean charges of an element differed by 0.01 e in the median, and by about 0.3 e at most, in perchlorates, where our DFT code's match a calculation with all the electrons."}, "notes": ["A Bader charge is not an oxidation state: in a salt it's usually smaller, and in an alloy it also counts how the atoms share the space.", "Our own script averages the atoms' charges, and gives any maximum of the density on a bond between two like atoms of a non-metal or metalloid to those atoms.", "Electrons between the atoms, as in an electride, count as an atom's unless the density has a maximum there."], "values": {"mean_charges_e": {"Cu": -1.43, "Ti": 1.4, "Al": 1.46}, "mean_basin_volumes_Å3": {"Cu": 17.9, "Ti": 10.8, "Al": 8.9}}, "structure": {"cell": {"a": 4.105, "c": 7.594}, "sites": [["Cu", "4f", "1/3", "2/3", 0.5888], ["Ti", "2c", "1/3", "2/3", 0.25], ["Al", "2a", 0, 0, 0]], "relaxed_in": "r²SCAN", "starting_structure": "a calculated one from the Open Quantum Materials Database"}, "ground_state": {"method": "r²SCAN", "program": "our DFT code", "energy_above_hull_meV_per_atom": 57, "magnetic_order": "none"}, "notes_on_the_results": {"notes": ["The remaining notes are on the crystal's structure and ground state.", "The crystal lies 57 meV per atom above another structure of this formula, a measured one (COD 1541231) in space group Fm-3m."]}, "run_times": {"this_property": ["Our DFT code, r²SCAN single point with Bader charges (8 atoms, 1,008 k-points): 54 s on 4 vCPUs (Intel Xeon)."]}}